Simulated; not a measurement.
{"formula": "Y3NTe3", "space_group": "Pnma", "property": "Bader charges", "method": {"name": "r²SCAN+rVV10, with Bader's analysis of the density", "program": "our DFT code", "known_error": "In our tests on over 100 crystals, our DFT code's and VASP's mean charges of an element differed by 0.01 e in the median, and by about 0.3 e at most, in perchlorates, where our DFT code's match a calculation with all the electrons."}, "notes": ["Sites are numbered by element in the order of the structure's list, and are given only where an element's atoms differ by 0.05 e or more.", "A Bader charge is not an oxidation state: in a salt it's usually smaller, and in an alloy it also counts how the atoms share the space.", "Our own script averages the atoms' charges, and gives any maximum of the density on a bond between two like atoms of a non-metal or metalloid to those atoms.", "The values leave out spin–orbit coupling.", "The remaining notes are on the crystal's structure and ground state.", "Without spin–orbit coupling, a narrow gap in r²SCAN+rVV10 of a compound of Sb, Te, Hg or Tl can be too wide as well as too narrow.", "With spin–orbit coupling a gap in r²SCAN+rVV10 is usually too narrow, so it needn't be nearer the real one than the gap without."], "caution": "The crystal's structure or ground state is in some doubt; see the notes after the results.", "structure": {"cell": {"a": 13.551, "b": 4.118, "c": 13.726}, "sites": [["Y", "4c", 0.0396, 0.25, 0.16], ["Y", "4c", 0.0526, 0.25, 0.6352], ["Y", "4c", 0.1856, 0.25, 0.8499], ["N", "4c", 0.0323, 0.25, 0.7927], ["Te", "4c", 0.1066, 0.25, 0.3997], ["Te", "4c", 0.28, 0.25, 0.179], ["Te", "4c", 0.376, 0.25, 0.4974]], "relaxed_in": "r²SCAN+rVV10", "starting_structure": "a calculated one from the Alexandria database"}, "values": {"mean_charges_e": {"Y": 1.9, "N": -1.84, "Te": -1.29}, "charges_of_unlike_sites_e": {"Y1": 1.96, "Y2": 1.86, "Y3": 1.88, "Te1": -1.34, "Te2": -1.29, "Te3": -1.24}, "mean_basin_volumes_Å3": {"Y": 15.9, "N": 17.6, "Te": 42.1}}, "ground_state": {"method": "r²SCAN+rVV10", "program": "our DFT code", "energy_above_hull_meV_per_atom": 39, "magnetic_order": "none"}, "notes_on_the_results": {"notes": ["The remaining notes are on the crystal's structure and ground state.", "The crystal lies 39 meV per atom above another structure of this formula, one from the Materials Project in space group P2_1/c.", "The ground state's band edges weren't searched for again with spin–orbit coupling, so its gap with that may be too wide."]}, "run_times": {"this_property": ["Our DFT code, r²SCAN+rVV10 single point with Bader charges (28 atoms, 48 k-points): 31 s on 16 vCPUs (Intel Xeon)."]}}